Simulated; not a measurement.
{"formula": "Fe4Pd15Ag", "space_group": "P4/mmm", "property": "relaxed structure and formation energy", "method": {"name": "r²SCAN", "program": "dft", "known_error": "On magnetic metals in our tests, it missed measured formation enthalpies by 0.08 eV per atom and volumes by 2% on average. Its competing phases and elements may have used any of our builds. Put on one zero, their energies agreed within 0.13 meV per atom in nine of ten, but about one magnetic run in fifty ended in another state."}, "notes": ["A learned potential took the relaxation's first steps, and DFT finished it. No distortion of lower symmetry was looked for, except any that an order of spins or orbitals brings, so the crystal may be unstable against one.", "The hull is built from a list of measured and predicted phases of these elements, in the same method. Most of those were relaxed by a learned potential and then loosely by DFT, which in a few left the potential's cell as it was.", "In our tests the cohesive energies of 22 transition metals missed by 0.4 eV per atom on average, and a compound carries its elements' errors in proportion.", "The states at the Fermi level are averaged over about 0.1 eV.", "A label such as Fe1 counts that element's sites, in the structure's order.", "The formation energy is relative to ferromagnetic bcc Fe, fcc Pd (ferromagnetic in r²SCAN, unlike the real metal; the moments lower that metal by about 10 meV per Pd atom) and fcc Ag.", "Our list of phases has no other structure of this formula, so none was compared.", "r²SCAN puts the magnetic metals Cr, Fe and Co too low in energy beside many of their compounds, so one that has been made can seem unstable, most of all where that element is among its competing phases. In our tests, the formation energies of CoSb, Co₂P, Zr₂Co, HfCo₂, FeGe, FeSi and Cr₃Si lay about 0.1 to 0.2 eV per atom above measured ones, but those of Pt's alloys with Cr or Fe (CrPt₃, FePt, FePt₃ and Fe₃Pt) lay about as far below.", "r²SCAN can give a metal moments that are too large, or that the real one lacks, and can choose the wrong order."], "values": {"formation_energy_eV_per_atom": -0.134, "energy_above_hull_meV_per_atom": 15, "cohesive_energy_eV_per_atom": 4.29, "band_gap_eV": 0.0, "states_at_fermi_level_per_eV_per_atom": 0.61, "unenhanced_sommerfeld_coefficient_mJ_per_K2_per_mol_of_atoms": 1.43, "density_g_per_cm3": 10.96, "volume_Å3_per_atom": 14.6, "magnetic_order": "ferromagnetic", "kind_of_order_is_decided_in_this_method": true, "net_moment_μB_per_formula_unit": 18.49, "dimensions_of_bonding": 3, "is_polar": false, "nearest_neighbours_Å": {"Fe–Pd": 2.66, "Pd–Pd": 2.71, "Pd–Ag": 2.75}, "neighbours": {"Fe1 and Fe2": "12 Pd at 2.66 to 2.77 Å [cuboctahedron]", "Pd1": "4 Ag at 2.75 Å and 8 Pd at 2.83 Å [cuboctahedron]", "Pd2, Pd3, Pd4 and Pd6": "8 Pd at 2.71 to 2.75 Å and 4 Fe at 2.72 to 2.77 Å [cuboctahedron]", "Pd5": "2 Fe at 2.66 Å, 8 Pd (2 at 2.71, 4 at 2.75 and 2 at 2.83 Å) and 2 Ag at 2.83 Å [cuboctahedron]", "Ag": "12 Pd (4 at 2.75 and 8 at 2.83 Å) [cuboctahedron]"}, "shortest_distances_of_other_pairs_Å": {"Fe–Fe": 3.84, "Ag–Ag": 3.88, "Fe–Ag": 3.89}, "lowest_mixture_of_other_formulas": [{"formula": "Fe2Pd7", "space_group": "Fmmm", "share_of_atoms": 0.9, "formation_energy_eV_per_atom": -0.157, "structure_is_by_analogy": true}, {"formula": "PdAg", "space_group": "R-3m", "share_of_atoms": 0.1, "formation_energy_eV_per_atom": -0.076, "structure_is_from": "the Materials Project"}], "energy_above_that_mixture_meV_per_atom": 15}, "structure": {"cell": {"a": 3.883, "c": 19.361}, "sites": [["Fe", "2g", 0, 0, 0.2007], ["Fe", "2g", 0, 0, 0.4009], ["Pd", "1c", 0.5, 0.5, 0], ["Pd", "2e", 0, 0.5, 0.5], ["Pd", "2h", 0.5, 0.5, 0.2044], ["Pd", "2h", 0.5, 0.5, 0.4012], ["Pd", "4i", 0, 0.5, 0.1067], ["Pd", "4i", 0, 0.5, 0.3027], ["Ag", "1a", 0, 0, 0]], "relaxed_in": "r²SCAN", "before_relaxation": {"source": "a calculated one from the Alexandria database", "space_group": "P4/mmm", "cell": {"a": 3.919, "c": 19.488}, "sites": [["Fe", "2g", 0, 0, 0.2007], ["Fe", "2g", 0, 0, 0.4008], ["Pd", "1c", 0.5, 0.5, 0], ["Pd", "2e", 0, 0.5, 0.5], ["Pd", "2h", 0.5, 0.5, 0.2045], ["Pd", "2h", 0.5, 0.5, 0.4013], ["Pd", "4i", 0, 0.5, 0.1066], ["Pd", "4i", 0, 0.5, 0.3029], ["Ag", "1a", 0, 0, 0]]}}, "run_times": {"relaxation_and_ground_state": ["The learned potential PET-OMat, first guess at the structure, which DFT may not use (20 atoms): 8 s on 4 vCPUs (AMD EPYC).", "r²SCAN single point, 2 runs (20 atoms): 25 s (128 k-points, light settings) and 26 s (32 k-points, spin-polarised) on 4 vCPUs (Intel Xeon).", "r²SCAN single point, 32 runs (spin-polarised): from 8 s (20 atoms, 128 k-points, light settings) to 3.8 min (80 atoms, 32 k-points, light settings) on 16 vCPUs, summing to 32 min.", "r²SCAN relaxation (20 atoms, 128 k-points, spin-polarised, 5 steps): 37 s on 16 vCPUs (Intel Xeon).", "r²SCAN single point with band energies (20 atoms, 784 k-points, bands at 111 k-points, spin-polarised): 1.9 min on 16 vCPUs (Intel Xeon).", "Together these used 9.4 vCPU-hours."]}}